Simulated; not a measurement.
{"series": "Ga on C's site in 4H-SiC, at each charge, as a scatterer of heat", "what_changes": "the charge", "about": "These values are gathered from the members' own records, and the series may have further members that aren't given here. A pair of members is compared in the methods that have both. The methods disagree on it if two put it in opposite orders, each by more than any stated margin, and it's otherwise too close to tell if one is within that margin. Signs are counted likewise. A percentage is null where the mean size is within the margin. Agreement between methods doesn't show that they're right.", "quantities": [{"quantity": "the thermal resistivity that 1e20 defects per cm³ add at 300 K, in m K/kW", "methods_and_checks": ["Each value is from VASP's force constants in that method, our T-matrix for one defect, and phono3py's Boltzmann equation, with our own sum over the three lowest branches. HSE06 and PBEsol take part of their force constants from r²SCAN, so the three aren't independent. Scattering by free carriers is left out, and for dopants that give them the measured added resistivity is typically four times r²SCAN's. For other impurities r²SCAN's is typically off by a factor of 1.6, either way. Both missed our pass mark of 1.5. Defects nearly always lower the conductivity, so the tally of signs says little here."], "members": [{"member": "a charge of +2", "note": "It's at 2b (0.3333, 0.6667, 0.4381).", "r²SCAN": 3.99, "HSE06": 4.0, "PBEsol": 4.37}, {"member": "a charge of +1", "note": "It's at 2b (0.3333, 0.6667, 0.4381).", "r²SCAN": 5.61, "HSE06": 5.15, "PBEsol": 6.1}, {"member": "a charge of 0", "note": "It's rough in every method, for a reason that its own record gives. It's at 2b (0.3333, 0.6667, 0.4381).", "r²SCAN": 5.89, "HSE06": 6.64, "PBEsol": 6.08}, {"member": "a charge of −1", "note": "It's at 2b (0.3333, 0.6667, 0.4381).", "r²SCAN": 3.68, "HSE06": 3.7, "PBEsol": 4.13}], "agreement": {"all methods": {"on_each_member's_sign": {"agree": 4, "disagree": 0}, "on_each_pair's_order": {"agree": 5, "disagree": 1}}, "HSE06 against r²SCAN": {"on_each_member's_sign": {"agree": 4, "disagree": 0}, "on_each_pair's_order": {"agree": 6, "disagree": 0}, "mean_difference": 0.08, "mean_absolute_difference_as_percent_of_the_mean_size": 6.5, "mean_absolute_difference_in_changes_between_members_as_percent_of_their_mean_size": 44.1}, "PBEsol against r²SCAN": {"on_each_member's_sign": {"agree": 4, "disagree": 0}, "on_each_pair's_order": {"agree": 5, "disagree": 1}, "mean_difference": 0.377, "mean_absolute_difference_as_percent_of_the_mean_size": 7.9, "mean_absolute_difference_in_changes_between_members_as_percent_of_their_mean_size": 11.8}}}, {"quantity": "the fall in the conductivity, as a mean over directions, at 300 K with 1e20 defects per cm³, in per cent", "methods_and_checks": ["Each value is from VASP's force constants in that method, our T-matrix for one defect, and phono3py's Boltzmann equation, with our own sum over the three lowest branches. HSE06 and PBEsol take part of their force constants from r²SCAN, so the three aren't independent. Scattering by free carriers is left out, and for dopants that give them the measured added resistivity is typically four times r²SCAN's. For other impurities r²SCAN's is typically off by a factor of 1.6, either way. Both missed our pass mark of 1.5. Defects nearly always lower the conductivity, so the tally of signs says little here."], "members": [{"member": "a charge of +2", "note": "It's at 2b (0.3333, 0.6667, 0.4381).", "r²SCAN": 62.2, "HSE06": 64.5, "PBEsol": 64.5}, {"member": "a charge of +1", "note": "It's at 2b (0.3333, 0.6667, 0.4381).", "r²SCAN": 69.8, "HSE06": 70.0, "PBEsol": 71.7}, {"member": "a charge of 0", "note": "It's rough in every method, for a reason that its own record gives. It's at 2b (0.3333, 0.6667, 0.4381).", "r²SCAN": 70.8, "HSE06": 75.1, "PBEsol": 71.6}, {"member": "a charge of −1", "note": "It's at 2b (0.3333, 0.6667, 0.4381).", "r²SCAN": 60.3, "HSE06": 62.7, "PBEsol": 63.2}], "agreement": {"margin": 1.0, "all methods": {"on_each_member's_sign": {"agree": 4, "disagree": 0}, "on_each_pair's_order": {"agree": 5, "disagree": 0, "too_close_to_tell": 1}}, "HSE06 against r²SCAN": {"on_each_member's_sign": {"agree": 4, "disagree": 0}, "on_each_pair's_order": {"agree": 5, "disagree": 0, "too_close_to_tell": 1}, "mean_difference": 2.3, "mean_absolute_difference_as_percent_of_the_mean_size": 3.5, "mean_absolute_difference_in_changes_between_members_as_percent_of_their_mean_size": 31.7}, "PBEsol against r²SCAN": {"on_each_member's_sign": {"agree": 4, "disagree": 0}, "on_each_pair's_order": {"agree": 5, "disagree": 0, "too_close_to_tell": 1}, "mean_difference": 1.98, "mean_absolute_difference_as_percent_of_the_mean_size": 3.0, "mean_absolute_difference_in_changes_between_members_as_percent_of_their_mean_size": 17.1}}}, {"quantity": "the guest's mean stiffness against being moved alone, as a change in per cent from that of the atom that it replaces", "methods_and_checks": ["Each value is from VASP's force constants in that method, our T-matrix for one defect, and phono3py's Boltzmann equation, with our own sum over the three lowest branches. HSE06 and PBEsol take part of their force constants from r²SCAN, so the three aren't independent. Scattering by free carriers is left out, and for dopants that give them the measured added resistivity is typically four times r²SCAN's. For other impurities r²SCAN's is typically off by a factor of 1.6, either way. Both missed our pass mark of 1.5."], "members": [{"member": "a charge of +2", "note": "It's at 2b (0.3333, 0.6667, 0.4381).", "r²SCAN": -37.0, "HSE06": -40.0, "PBEsol": -39.0}, {"member": "a charge of +1", "note": "It's at 2b (0.3333, 0.6667, 0.4381).", "r²SCAN": -29.0, "HSE06": -31.0, "PBEsol": -32.0}, {"member": "a charge of 0", "note": "It's rough in every method, for a reason that its own record gives. It's at 2b (0.3333, 0.6667, 0.4381).", "r²SCAN": -15.0, "HSE06": -18.0, "PBEsol": -18.0}, {"member": "a charge of −1", "note": "It's at 2b (0.3333, 0.6667, 0.4381).", "r²SCAN": 3.0, "HSE06": -1.0, "PBEsol": -3.0}], "agreement": {"margin": 2.0, "all methods": {"on_each_member's_sign": {"agree": 3, "disagree": 1}, "on_each_pair's_order": {"agree": 6, "disagree": 0}}, "HSE06 against r²SCAN": {"on_each_member's_sign": {"agree": 3, "disagree": 0, "too_close_to_tell": 1}, "on_each_pair's_order": {"agree": 6, "disagree": 0}, "mean_difference": -3.0, "mean_absolute_difference_as_percent_of_the_mean_size": 14.3, "mean_absolute_difference_in_changes_between_members_as_percent_of_their_mean_size": 4.5}, "PBEsol against r²SCAN": {"on_each_member's_sign": {"agree": 3, "disagree": 1}, "on_each_pair's_order": {"agree": 6, "disagree": 0}, "mean_difference": -3.5, "mean_absolute_difference_as_percent_of_the_mean_size": 16.7, "mean_absolute_difference_in_changes_between_members_as_percent_of_their_mean_size": 9.0}}}]}